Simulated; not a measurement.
{"formula": "Gd2GeB2O8", "space_group": "Pbcn", "property": "electric field gradients and quadrupole couplings", "method": {"name": "r²SCAN", "program": "dft", "known_error": "In our tests on 74 crystals, none a known magnet or with a U, 83 quadrupole couplings lay typically 10% from the measured ones, but small ones can be far off, and in four salts with nearly degenerate d orbitals Fe's Mössbauer splittings were mostly 1.6 to 3 times too large."}, "notes": ["The gradients are for atoms at rest. Vzz is the tensor's principal value of largest size. A coupling is the size of eQVzz/h, for the isotope's tabulated quadrupole moment Q (Stone, IAEA, INDC(NDS)-0833, 2021). A site's number counts its element's sites in the structure's order.", "Spin–orbit coupling is left out, which can move the gradients at and beside Gd. In our tests it moved some heavy elements' by next to nothing, and Bi's in Bi₂Se₃ by over half.", "The gradient at Gd is less sure than the known error says: in our tests on three metals, Gd's was 0.4 to 1.6 times the measured one.", "The gradients are those of the magnetic state, whose order, uneven filling of the orbitals or slight distortion can give a site a gradient or an asymmetry that the structure's symmetry forbids. Where it makes a site's atoms differ, the largest is given. An NQR line leaves out the hyperfine field of that order, which would split it.", "The remaining notes are on the crystal's structure and ground state.", "The gap in r²SCAN is typically 20 to 30% too narrow, by our tests.", "r²SCAN can choose the wrong magnetic order, or give one to a crystal that really has none."], "caution": "Some of these results are doubtful; see the notes after them.", "structure": {"cell": {"a": 13.518, "b": 4.421, "c": 9.337}, "sites": [["Gd", "8d", 0.1401, 0.0414, 0.0257], ["Ge", "4c", 0, 0.5748, 0.25], ["B", "8d", 0.2003, 0.4692, 0.2965], ["O", "8d", 0.0045, 0.2033, 0.9019], ["O", "8d", 0.1067, 0.343, 0.2327], ["O", "8d", 0.1922, 0.4622, 0.45], ["O", "8d", 0.2159, 0.2178, 0.7413]], "relaxed_in": "r²SCAN", "starting_structure": "a measured one from the Crystallography Open Database"}, "values": {"sites": {"Gd": {"Vzz_1e21_V_per_m2": 21.2, "asymmetry": 0.48, "isotope": "155Gd", "quadrupole_coupling_size_MHz": 652, "highest_NQR_line_MHz": 338}, "Ge": {"Vzz_1e21_V_per_m2": -5.75, "asymmetry": 0.37, "isotope": "73Ge", "quadrupole_coupling_size_MHz": 27.2, "highest_NQR_line_MHz": 4.49}, "B": {"Vzz_1e21_V_per_m2": -0.58, "asymmetry": 0.35, "Vzz_axis": "towards a neighbouring O", "isotope": "11B", "quadrupole_coupling_size_MHz": 0.573, "highest_NQR_line_MHz": 0.293}, "O1": {"Vzz_1e21_V_per_m2": 8.67, "asymmetry": 0.28, "isotope": "17O", "quadrupole_coupling_size_MHz": 5.37, "highest_NQR_line_MHz": 1.59}, "O2": {"Vzz_1e21_V_per_m2": 9.37, "asymmetry": 0.91, "isotope": "17O", "quadrupole_coupling_size_MHz": 5.8, "highest_NQR_line_MHz": 1.56}, "O3": {"Vzz_1e21_V_per_m2": 5.96, "asymmetry": 0.2, "isotope": "17O", "quadrupole_coupling_size_MHz": 3.69, "highest_NQR_line_MHz": 1.1}, "O4": {"Vzz_1e21_V_per_m2": 7.61, "asymmetry": 0.69, "isotope": "17O", "quadrupole_coupling_size_MHz": 4.71, "highest_NQR_line_MHz": 1.31}}}, "ground_state": {"method": "r²SCAN", "program": "dft", "energy_above_hull_meV_per_atom": 0, "magnetic_order": "antiferromagnetic", "kind_of_order_is_decided_in_this_method": false}, "notes_on_the_results": {"notes": ["By Löwdin's projections, B's p orbital along the axis of Vzz holds 0.62 electrons, and the two across it 0.59 each on average. These counts move charge from anions to cations, so they compare only between sites with like neighbours, and to about 0.03 electron. In our tests an imbalance of under 0.2 electron followed the gradient poorly.", "Where the asymmetry is near 1, Vzz's sign and axis say little.", "The remaining notes are on the crystal's structure and ground state.", "The magnetic order is undecided, since the lowest states are too close to rank with confidence.", "The gap depends on the order: in r²SCAN and on the same k-points, another state, with a net moment of 3.5 μB per formula unit, has a gap that is 0.06 eV narrower."]}, "run_times": {"this_property": ["r²SCAN single point with electric field gradients (52 atoms, 72 k-points, spin-polarised): 2.3 min on 16 vCPUs (AMD EPYC).", "r²SCAN single point (52 atoms, 72 k-points, spin-polarised): 3.4 min on 16 vCPUs (AMD EPYC).", "Together these used 91 vCPU-minutes."]}}